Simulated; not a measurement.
{"formula": "Zn2MnSbO6", "space_group": "P2_1/m", "property": "relaxed structure and formation energy", "method": {"name": "r²SCAN+U (U = 1.7 eV on Mn)", "program": "dft", "known_error": "On oxides and halides with a U in our tests, it missed measured formation enthalpies by 0.03 eV per atom and volumes by 1% on average. Its competing phases and elements may have used any of our builds. Put on one zero, their energies agreed within 0.13 meV per atom in nine of ten, but about one magnetic run in fifty ended in another state."}, "notes": ["A learned potential took the relaxation's first steps, and DFT finished it. No distortion of lower symmetry was looked for, except any that an order of spins or orbitals brings, so the crystal may be unstable against one.", "The values with spin–orbit coupling rest on a further run, with no atom moved and the spins started along c. All the others leave it out.", "The hull is built from a list of measured and predicted phases of these elements, in the same method. Most of those were relaxed by a learned potential and then loosely by DFT, which in a few left the potential's cell as it was.", "The energies of the metals with a U, and of O₂, F₂ and Cl₂, each have a shift that is fitted to measured formation enthalpies.", "A label such as Zn1 counts that element's sites, in the structure's order.", "The formation energy is relative to hcp Zn, Mn's fitted energy, rhombohedral Sb and O₂'s fitted energy.", "Our list of phases has no other structure of this formula, so none was compared.", "The relaxed crystal is itself among the listed phases, one from the Materials Project.", "Its gap is called direct or indirect in the zone of the magnetic cell, which is twice as large as the crystal's primitive cell and folds its bands.", "In our tests on oxides, the gap in r²SCAN with a U missed measured ones by 0.5 eV on average, and was about as often too wide as too narrow.", "r²SCAN+U can choose the wrong magnetic order, or give one to a crystal that really has none."], "caution": "Some of these results are doubtful; see the notes after them.", "structure": {"cell": {"a": 5.25, "b": 7.557, "c": 5.279, "beta": 93.97}, "sites": [["Zn", "2e", 0.0156, 0.25, 0.5403], ["Zn", "2e", 0.5545, 0.25, 0.0217], ["Mn", "2a", 0, 0, 0], ["Sb", "2d", 0.5, 0, 0.5], ["O", "2e", 0.4123, 0.25, 0.6286], ["O", "2e", 0.9196, 0.25, 0.8988], ["O", "4f", 0.1931, 0.5714, 0.6547], ["O", "4f", 0.3219, 0.0634, 0.169]], "relaxed_in": "r²SCAN+U (U = 1.7 eV on Mn)", "before_relaxation": {"source": "a calculated one from the Alexandria database", "space_group": "P2_1/m", "cell": {"a": 5.32, "b": 7.67, "c": 5.368, "beta": 93.86}, "sites": [["Zn", "2e", 0.0141, 0.25, 0.5411], ["Zn", "2e", 0.5527, 0.25, 0.0209], ["Mn", "2a", 0, 0, 0], ["Sb", "2d", 0.5, 0, 0.5], ["O", "2e", 0.4109, 0.25, 0.6284], ["O", "2e", 0.9186, 0.25, 0.8993], ["O", "4f", 0.1926, 0.5709, 0.6554], ["O", "4f", 0.3229, 0.0632, 0.1698]]}}, "values": {"formation_energy_eV_per_atom": -1.716, "energy_above_hull_meV_per_atom": 85, "band_gap_eV": 0.91, "gap_is_direct": false, "least_direct_gap_eV": 1.06, "density_g_per_cm3": 6.41, "volume_Å3_per_atom": 10.45, "magnetic_order": "antiferromagnetic", "kind_of_order_is_decided_in_this_method": true, "net_moment_μB_per_formula_unit": 0.0, "formation_energy_with_spin_orbit_eV_per_atom": -1.712, "band_gap_with_spin_orbit_eV": 0.91, "dimensions_of_bonding": 3, "is_polar": false, "nearest_neighbours_Å": {"Mn–O": 1.92, "Sb–O": 1.93, "Zn–O": 1.98}, "neighbours": {"Zn1": "6 O (4 at 1.98 to 2.10 and 2 at 2.66 Å) [2 more O at 2.98 Å]", "Zn2": "8 O (4 at 2.05 to 2.16 and 4 at 2.49 to 2.67 Å)", "Mn": "6 O (2 at 1.92, 2 at 2.00 and 2 at 2.21 Å) [MnO₆ octahedron, uneven bonds, angles 84 to 96°]", "Sb": "6 O (2 at 1.93, 2 at 1.98 and 2 at 2.07 Å) [SbO₆ octahedron, angles 85 to 95°]", "O1": "2 Sb at 2.07 Å and 2 Zn at 2.10 and 2.16 Å", "O2": "2 Zn at 1.99 and 2.07 Å and 2 Mn at 2.00 Å", "O3": "1 Sb at 1.93 Å, 3 Zn (1 at 1.98, 1 at 2.49 and 1 at 2.66 Å) and 1 Mn at 2.21 Å", "O4": "1 Mn at 1.92 Å, 1 Sb at 1.98 Å and 2 Zn at 2.05 and 2.67 Å"}, "shortest_distances_of_other_pairs_Å": {"Zn–Mn": 3.02, "Zn–Sb": 3.18, "Zn–Zn": 3.53, "Mn–Sb": 3.59, "Mn–Mn": 3.78, "Sb–Sb": 3.78}, "lowest_mixture_of_other_formulas": [{"formula": "ZnMn2O4", "space_group": "I4_1/amd", "share_of_atoms": 0.35, "formation_energy_eV_per_atom": -1.969, "structure_is_from": "the Materials Project"}, {"formula": "Zn7Sb2O12", "space_group": "Cmme", "share_of_atoms": 0.35, "formation_energy_eV_per_atom": -1.715}, {"formula": "ZnSb2O6", "space_group": "P4_2/mnm", "share_of_atoms": 0.3, "formation_energy_eV_per_atom": -1.703, "structure_is_from": "the Materials Project"}], "energy_above_that_mixture_meV_per_atom": 85}, "notes_on_the_results": {"notes": ["Through its 6 O, Zn1 shares edges with 3 Zn, 2 Mn and 2 Sb, and corners with 4 Zn (Zn–O–Zn 119 to 145°), 2 Mn and 2 Sb. Through its 8 O, Zn2 shares faces with 2 Mn, edges with 3 Zn and 4 Sb, and corners with 4 Zn and 2 Mn. Through its 6 O, Mn shares faces with 2 Zn, edges with 2 Zn, and corners with 4 Zn, 2 Mn (Mn–O–Mn 142°) and 4 Sb. Through its 6 O, Sb shares edges with 6 Zn, and corners with 2 Zn, 4 Mn and 2 Sb (Sb–O–Sb 132°).", "Occupations of the d shells' natural orbitals, out of 1 for each spin, with U = 1.7 eV on Mn: Mn, majority 1.00 × 2, 0.99, 0.98, 0.46 and minority 0.24, 0.14, 0.09, 0.06, 0.05.", "The electrons with a U may settle in several states, and this is the lowest that a search found in this cell."]}, "run_times": {"relaxation_and_ground_state": ["The learned potential PET-OMat, first guess at the structure, which DFT may not use (20 atoms): 11 s on 4 vCPUs (AMD EPYC).", "r²SCAN+U single point, 6 runs (spin-polarised): from 14 s (40 atoms, 12 k-points, light settings) to 24 s (20 atoms, 48 k-points) on 4 vCPUs (AMD EPYC), summing to 1.8 min.", "r²SCAN+U single point, 19 runs (spin-polarised): from 8 s (20 atoms, 72 k-points, light settings) to 56 s (80 atoms, 16 k-points, light settings) on 16 vCPUs, summing to 5.5 min.", "r²SCAN+U search for the lowest filling of the orbitals, 2 runs (spin-polarised, light settings): 14 s (20 atoms, 12 k-points) and 17 s (40 atoms, 6 k-points) on 4 vCPUs (AMD EPYC).", "r²SCAN+U relaxation (20 atoms, 96 k-points, spin-polarised, 7 steps): 26 s on 16 vCPUs (AMD EPYC).", "r²SCAN+U single point with band energies, 4 runs (40 atoms, spin-polarised): from 14 s (30 k-points, bands at 12 k-points) to 67 s (96 k-points, bands at 121 k-points) on 16 vCPUs (AMD EPYC), summing to 2.4 min.", "r²SCAN+U+SOC single point with band energies (40 atoms, 30 k-points, bands at 12 k-points): 71 s on 16 vCPUs (AMD EPYC).", "Together these used 2.7 vCPU-hours."]}}